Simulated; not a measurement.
{"fragment": "CH3OH", "formula": "CH4O", "face": "Ti₅Si₃(0001)", "about": "Part of a network of reactions for the thermal atomic layer deposition of Ti5Si3 on itself. The slab was cut from the crystal at rev-vdW-DF2's lattice (a = 7.444, c = 5.105 Å), and is 7.7 Å thick, with its lowest 53% of atoms held and Si and Ti outermost. In rev-vdW-DF2 it had the lowest surface energy of 13 endings of 3 low-index faces that aren't polar, each in its smallest cell, at chemical potentials midway between those of the film's equilibria with its two neighbouring solids. It's a magnet in rev-vdW-DF2, with up to 0.3 μB on an atom, and the learned potentials that proposed its structures take no spin. In rev-vdW-DF2's tests of this slab with Cl, CO and an adatom, a finer k-mesh than the energies' moved an energy of adsorption by up to 0.005 eV (0.2%), and more held layers by 0.08 eV (3.8%), where the percentages are of those energies' mean size. The moments lie in the slab's held underside, and the calculated crystal has none. They vary by a few μB a cell with the method and the k-mesh, at little cost in energy. r²SCAN+rVV10 would make the clean slab a stronger magnet, and 10 meV an atom lower than without spin, but that state isn't used.", "method": "Plane-wave PAW DFT. rev-vdW-DF2 made the structures and vibrations, from starts that learned potentials proposed, and r²SCAN+rVV10, optB88-vdW and RPBE are single points on those structures. optB88-vdW is close kin to rev-vdW-DF2, so their agreement shows little, and RPBE has no dispersion, so it binds large fragments too weakly. A star marks what is adsorbed. Each fragment is alone in its cell on a clean face, where a film that grows is crowded and rough. Energies are electronic, with no zero-point energy unless they say so. The slab is Ti54Si36, with its lowest 48 atoms held, in a cell of 1.44 nm² by 25 Å, with a dipole correction. Its k-mesh is 2×2 shifted for structures and 3×3 shifted for energies, which are extrapolated from a Gaussian smearing of 0.2 eV. Each energy had a search for lower electronic states. rev-vdW-DF2's also tested for a magnet, and the other methods have spin only where it found one. Free molecules and solids were relaxed in rev-vdW-DF2 too, in cells and meshes of their own, and each method has one cutoff for them and the slab. Atoms count as bonded within 1.22 times the sum of their covalent radii plus 0.1 Å, and hollows of different stacking aren't told apart. Wavenumbers are with the slab held still, so by the reduced mass the stretch of a bond to one of its atoms is too low, by up to about half where that atom is much the lighter.", "search": "The learned potential PET-MAD relaxed 40 starts, which were made by docking it at random sites. It then tried 16 changes to the lowest. Another learned potential relaxed 96 more starts. DFT relaxed 5 of the proposed structures.", "known_errors": ["Against 9 binding energies of H, O and small molecules on Ru, Rh and Ir, derived from measurements, the mean absolute error was 0.33 eV (29% of the mean size) in rev-vdW-DF2, 0.49 (43%) in r²SCAN+rVV10, 0.33 (29%) in optB88-vdW and 0.29 (25%) in RPBE. In rev-vdW-DF2, all of them were too strong. RPBE's error is mostly that of NH₃ and two alkanes, which it binds too weakly or not at all. In rev-vdW-DF2, 7 differences between them of over 0.2 eV (0.61 on average) were 25% off, and 100% had the right sign. So rev-vdW-DF2 missed our pass mark (0.2 eV and 25%, with differences under 50% off and 85% right in sign). Trends between faces are barely tested. No measured case had a halogen, a precursor or a large ligand, or was on Mo or a compound.", "A random 75 early fragments were searched again, about three times as hard and from another seed. In rev-vdW-DF2 that found a state over 0.1 eV lower (3% of a mean formation energy) in 6 of them, by at most 0.8 eV. The larger ones among them had had about 50 to 65 starts on PET-MAD, where later ones have 112."], "first_starts_that_became_something_else_on_PET-MAD": {"CH3O* + H*": 4}, "adsorption_energy_eV": {"reaction": "CH3OH(g) → CH3OH*", "rev-vdW-DF2": -1.08, "r²SCAN+rVV10": -1.19, "optB88-vdW": -1.1, "RPBE": -0.51, "range": "0.68 eV, 70% of their mean size (0.11 eV without RPBE)", "signs": "agree"}, "formation_energy_eV": {"reaction": "CH4(g) + H2O(g) → CH3OH* + H2(g)", "rev-vdW-DF2": 0.09, "r²SCAN+rVV10": 0.09, "optB88-vdW": 0.05, "RPBE": 0.77, "range": "0.72 eV, 288% of their mean size (0.04 eV without RPBE)", "signs": "agree"}, "desorption": {"about": "Whole, by detailed balance with an ideal gas, assuming that every collision sticks with no barrier, on 15 sites a nm². It may react sooner. The adsorbate's atoms vibrate harmonically on a rigid slab, with imaginary modes and those under 50 cm⁻¹ raised to that, which understates the entropy of what is loosely bound.", "°C": [200, 300, 400], "rev-vdW-DF2_zero_point_change_on_adsorbing_eV": 0.05, "free_energy_of_adsorption_at_10_Pa_eV": {"rev-vdW-DF2": [0.11, 0.35, 0.58], "r²SCAN+rVV10": [0.0, 0.24, 0.47], "optB88-vdW": [0.1, 0.33, 0.56], "RPBE": [0.68, 0.91, 1.14]}, "log10_rate_constant_per_s": {"rev-vdW-DF2": [5.4, 7.2, 8.4], "r²SCAN+rVV10": [4.2, 6.2, 7.6], "optB88-vdW": [5.2, 7.0, 8.3], "RPBE": [11.4, 12.1, 12.6], "range": [7.2, 5.9, 5.0], "range_without_RPBE": [1.2, 1.0, 0.8]}}, "in_rev-vdW-DF2": {"bonded": "O to 1 Ti", "bonds_to_the_slab_Å": {"O5–Ti(s)": [2.15]}, "own_bonds_Å": {"C1–H2": 1.1, "C1–H3": 1.1, "C1–H4": 1.09, "C1–O5": 1.45, "O5–H6": 0.98}, "bader_charge_e": -0.01, "bader_charges_e": {"C1": 0.44, "H2": 0.03, "H3": 0.03, "H4": 0.05, "O5": -1.13, "H6": 0.57}, "work_function_eV": {"clean": 4.54, "with_it": 3.93}, "d_band_centre_of_the_bonded_atoms_when_clean_eV": 0.95, "moment_of_the_cell_μB": {"clean": 2.07, "with_it": 1.53}, "largest_move_of_a_slab_atom_Å": 0.2, "wavenumbers_cm-1": "61 73 95 153 191 276 429 959 1036 1134 1285 1416 1432 1442 2942 3022 3057 3579", "poses_and_their_eV_above_it_on_the_structures_mesh": [["O to 1 Ti", 0.0], ["O to 1 Ti", 0.05], ["O to 2 Ti", 0.17]], "structure_Å": "C1 0.00 0.00 3.04; H2 -1.00 0.44 2.89; H3 0.13 -0.35 4.07; H4 0.77 0.74 2.79; O5 0.20 -1.11 2.13; H6 -0.42 -1.84 2.33; Ti(s) 0.36 -1.08 -0.01"}, "doubts": ["Some of these results are doubtful; see the notes after them."], "notes_on_the_results": {"doubts": ["It has no spin in r²SCAN+rVV10, which would make the slab a stronger magnet. Its energy includes rev-vdW-DF2's change with spin less the clean slab's, of -0.01 eV.", "It had the program's warning on its electronic state: unconfirmed state."]}, "run_times": ["a search for a fragment's poses with the learned potential PET-MAD (96 atoms): 261 s on 16 vCPUs (AMD EPYC).", "relaxations with a learned potential, and not DFT (96 atoms): 17 s on one shared H100.", "rev-vdW-DF2 relaxation of a slab, 6 runs (90 to 96 atoms): 360 to 885 s each on 16 vCPUs (AMD EPYC).", "rev-vdW-DF2 single point on a slab, with a search for lower electronic states, 5 runs (90 to 96 atoms): 38 to 9,352 s each on 16 vCPUs (AMD EPYC, Intel Xeon).", "r²SCAN+rVV10 single point on a slab, with a search for lower electronic states, 2 runs (90 to 96 atoms): 334 to 381 s each on 16 vCPUs (Intel Xeon).", "optB88-vdW single point on a slab, with a search for lower electronic states, 2 runs (90 to 96 atoms): 889 to 1,987 s each on 16 vCPUs (AMD EPYC).", "RPBE single point on a slab, with a search for lower electronic states, 2 runs (90 to 96 atoms): 1,175 to 2,954 s each on 16 vCPUs (AMD EPYC, Intel Xeon).", "rev-vdW-DF2 force constants of an adsorbate by finite differences in the DFT code (96 atoms): 1,403 s on 16 vCPUs (AMD EPYC)."]}